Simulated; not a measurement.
{"property": "adsorption energy", "adsorbate": "SiH(NMe2)3", "adsorbate_name": "tris(dimethylamino)silane", "adsorbate_formula": "C6H19N3Si", "surface": "W(110), with half a layer of O in threefold hollows (2×1)", "series": ["Adsorption of the dimethylaminosilanes on W(110), with half a layer of O in threefold hollows (2×1), changing the number of amino groups", "Adsorption of SiH(NMe2)3 on metals with adsorbed O, changing the metal, with its usual cover of O"], "definition": "The energy of the slab with one adsorbate, less those of the relaxed clean slab and the free adsorbate, so that a negative one means binding. It has no zero-point, thermal or spin–orbit term.", "method": "Plane-wave PAW DFT, with a dipole correction and Gaussian smearing of 0.2 eV, extrapolated to none. r²SCAN+rVV10 relaxed the slabs at a cutoff of 570 eV with a Γ-centred 3×3 mesh. rev-vdW-DF2 and vdW-DF2 each relaxed the lowest structure and its references again, with no search of its own (so a looser form may be lower in it) and with the slab scaled to its own lattice, at 510 eV (570 for vdW-DF2). The free adsorbate is in a box, at Γ with 0.01 eV of smearing, relaxed from a conformer that the learned potential OrbMol chose. The DFT code's cutoffs are the middle of a smooth edge, and its single points have its search for lower electronic states. The slab's runs have no spin.", "slab": "The slab was cut from the bulk crystal, with 4 atomic layers. The lowest 2 are held at the bulk's places. Its cell has 64 W and 8 O, and one adsorbate on one side, which is 0.88 per nm².", "search": "The learned potential PET-MAD with D3 and another learned potential proposed poses from 240 starts and 48 further moves. DFT took a few steps in 13 trials, and went on to relax 7. The search was for the whole molecule, and didn't look for its reactions, whose products may lie much lower. Starts were put in contact, so a barrier may lie between the gas and a structure here.", "known_errors": "This sort of face wasn't checked against measurements. On others r²SCAN+rVV10 mostly bound small adsorbates too strongly, with mean errors of 23% for atoms, radicals and CO on bare metals, 31% for other molecules there and 41% on bare conducting compounds. Against the RPA on its own structures, on Cu, Ru, Mo and TiN, r²SCAN+rVV10 bound molecules more strongly by 0.42 eV on average (44%, in 38 cases), and atoms and radicals by 0.45 eV (12%, in 17). rev-vdW-DF2 did so by 21% and 13%. In 70 random cases, two searches that were at least as thorough as this one differed by over 0.05 eV in five (by up to 1.2 eV, or about 50%), and in a sixth only one of them found a minimum with the molecule whole. So a lower structure is missed in a few per cent or more. In 25 cases, 1.3 to 2 times the area moved the energy by 0.02 eV on average (1%), and 0.19 at most. On ten metallic faces two more held layers moved CO's and O's energies by 0.06 eV on average (2%), and by 0.13 at most.", "adsorption_energy_eV": {"r²SCAN+rVV10": -1.35, "rev-vdW-DF2": -1.04, "vdW-DF2": -0.25}, "agreement": "The 3 functionals agree on the sign. They span 1.10 eV, or 81% of r²SCAN+rVV10's value.", "lower_product_from_another_start": {"about": "So in r²SCAN+rVV10 the whole adsorbate is at best metastable. The barrier to this wasn't calculated and may be high, and other products may lie lower.", "binding": "It is split into C6H18N3Si (bonded to the surface's O) and H (bonded to the surface's W). Within the adsorbate 1 Si–H bond opened.", "energy_from_the_same_zero_eV": {"r²SCAN+rVV10": -2.03, "rev-vdW-DF2": -1.64, "vdW-DF2": -1.1}}, "log10_of_the_desorption_rate_per_s": {"about": "Only an estimate, which takes the binding energy for the barrier. Its prefactor of 1e16 per second is assumed, and could be off by two or three powers of ten. Each 0.1 eV of error in the energy is about another, and r²SCAN+rVV10 mostly binds too strongly, so the true rate is probably higher, and may lie outside the range. A reaction may come first.", "150 °C": {"r²SCAN+rVV10": 0, "range_over_the_functionals": [0, 13]}, "300 °C": {"r²SCAN+rVV10": 4, "range_over_the_functionals": [4, 14]}}, "in_r²SCAN+rVV10": {"geometry": {"about": "A bond here is a distance within 0.4 Å of the sum of two covalent radii, or 0.3 Å with H.", "binding": "2 of its N are each bonded to 1 W of the surface; its Si is bonded to 1 O of the surface.", "bonds_to_the_surface": {"adsorbate N (which had bonds to 2 C and 1 Si) to surface W (which had 1 O among its neighbours)": {"ang": [2.29], "bond_index_ICOBI": [0.42]}, "adsorbate Si (which had bonds to 1 H and 3 N) to surface O (which had bonds to 3 W)": {"ang": [1.82], "bond_index_ICOBI": [0.48]}, "adsorbate N (which had bonds to 2 C and 1 Si) to surface W (which had 2 O among its neighbours)": {"ang": [2.39], "bond_index_ICOBI": [0.35]}}, "height_of_its_lowest_N_over_the_outermost_O_ang": 1.25, "its_most_changed_bonds_free_and_adsorbed_ang": {"Si–N": [[1.718, 1.952], [1.716, 1.918], [1.713, 1.721]], "C–N": [[1.449, 1.49], [1.445, 1.479], [1.447, 1.475], [1.446, 1.474]], "C–H": [[1.101, 1.088], [1.091, 1.1], [1.098, 1.091], [1.098, 1.091]]}, "largest_move_in_the_slab_but_for_H_ang": {"O": 0.25}, "shortest_distance_to_its_periodic_images_ang": 3.74}, "parts_of_the_energy_eV": {"straining_the_slab": 0.73, "straining_the_adsorbate": 2.9, "between_its_periodic_images_without_the_slab": -0.01, "joining_the_two_in_those_shapes": -4.97}, "rVV10's_term_within_the_whole_eV": -1.1, "bader_charges_e": {"net_on_the_adsorbate's_atoms": 0.34, "at_its_closest_bonds_before_and_after": {"surface W (which had 1 O among its neighbours)": [0.38, 0.53], "adsorbate Si (which had bonds to 1 H and 3 N)": [3.12, 3.1], "surface O (which had bonds to 3 W)": [-1.14, -1.38], "adsorbate N (which had bonds to 2 C and 1 Si)": [-1.53, -1.35]}}, "dipole_of_the_free_adsorbate_debye": 0.69, "work_function_clean_and_covered_eV": [5.13, 3.86], "d_band_centre_of_the_clean_site_from_the_fermi_level_eV": {"W": -0.18}, "other_relaxed_structures": [{"binding": "1 of its H is bonded to 1 W of the surface.", "closest_bonds": ["adsorbate H (which had bonds to 1 Si) to surface W (which had 1 O among its neighbours), 1.97 Å"], "energy_from_the_same_zero_eV": -1.28}], "structure": {"about": "In Å, from the slab's nearest atom, with z along the outward normal.", "cell_ang": [[10.951, 0.0, 0.0], [-3.65, 10.325, 0.0], [0.0, 0.0, 29.0]], "adsorbate": ["Si 0.17 -0.88 1.58", "H 0.33 -2.14 2.37", "C -0.01 -0.12 4.23", "N 0.02 0.29 2.84", "C -0.10 1.72 2.71", "H -0.95 0.19 4.71", "H 0.82 0.35 4.79", "H 0.09 -1.20 4.32", "H -0.08 2.04 1.67", "H 0.71 2.24 3.25", "H -1.05 2.08 3.13", "C -2.57 -0.39 1.70", "N -1.65 -1.38 1.07", "C -2.01 -2.69 1.65", "H -2.47 -0.43 2.79", "H -3.61 -0.62 1.43", "H -2.34 0.62 1.37", "H -1.91 -2.66 2.74", "H -1.34 -3.47 1.29", "H -3.04 -2.95 1.40", "C 2.77 -1.96 1.74", "N 2.02 -0.87 1.08", "C 2.65 0.39 1.54", "H 3.83 -1.91 1.47", "H 2.37 -2.93 1.46", "H 2.69 -1.85 2.83", "H 3.71 0.42 1.27", "H 2.14 1.26 1.10", "H 2.56 0.48 2.63"], "nearest_atoms_of_the_slab": ["O 0.00 0.00 0.00", "O -0.99 2.48 -0.23", "W -1.57 -1.03 -1.19", "O -4.68 -2.72 -0.20", "O 5.40 -0.14 -0.21", "O 0.74 -2.75 -0.19", "W 1.40 -0.99 -1.22", "O 4.51 2.46 -0.21", "W 3.05 1.67 -1.42", "W -0.63 -3.56 -1.44", "W -3.26 -3.65 -1.37", "W -4.16 -1.07 -1.36", "W 2.21 -3.62 -1.36", "O -3.74 -5.29 -0.21", "O 1.74 -5.28 -0.21", "W -2.43 1.62 -1.42", "W 0.42 1.56 -1.37", "W 3.96 -0.94 -1.43", "W 4.85 -3.53 -1.40", "W 5.90 1.52 -1.36", "W -0.51 4.13 -1.36", "W 2.12 4.23 -1.40"]}}, "as_the_other_functionals_relaxed_it": {"rev-vdW-DF2": {"lattice_longer_by_percent": 0.3, "bond_from_its_N_to_W_ang": 2.3}, "vdW-DF2": {"lattice_longer_by_percent": 2.7, "bond_from_its_N_to_W_ang": 2.38}}, "orbital_levels_from_the_vacuum_eV": {"about": "An empty level within 1.2 eV of the vacuum is left out.", "r²SCAN+rVV10": {"free_adsorbate": {"highest_filled": -4.91}}}, "runs_below": "They are those on the slab with its adsorbate, and any that ran out of memory. The references' had like inputs, and are left out with their warnings. The first steps were stopped after six on purpose, which the DFT code can call a failure.", "run_times": ["relaxations with a learned potential, and not DFT (101 atoms): 37 s on one shared H100.", "search for poses with the learned potential PET-MAD-S 1.6.0 and D3 (101 atoms): 1,125 s on 16 vCPUs (Intel Xeon).", "r²SCAN+rVV10 first steps from several poses in the DFT code, 4 runs (101 atoms): 1,428 to 2,409 s each on 8 vCPUs (AMD EPYC, Intel Xeon).", "r²SCAN+rVV10 relaxation, 7 runs (101 atoms): 739 to 3,982 s each on 8 vCPUs (AMD EPYC, Intel Xeon).", "r²SCAN+rVV10 single point, 3 runs (101 atoms): 263 to 1,182 s each on 16 vCPUs (AMD EPYC, Intel Xeon).", "run in the DFT code that needed more memory, 3 runs: 134 to 581 s each on 8 vCPUs (Intel Xeon).", "rev-vdW-DF2 relaxation, 2 runs (101 atoms): 1,513 to 1,599 s each on 8 vCPUs (Intel Xeon).", "rev-vdW-DF2 single point, 2 runs (101 atoms): 66 to 70 s each on 16 vCPUs (AMD EPYC).", "vdW-DF2 relaxation, 2 runs (101 atoms): 381 to 808 s each on 16 vCPUs (AMD EPYC).", "vdW-DF2 single point, 2 runs (101 atoms): 81 to 85 s each on 16 vCPUs (AMD EPYC)."]}